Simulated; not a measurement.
{"material": "amorphous Ga₀.₆Ge₀.₄O₁.₇ on 4H-SiC", "family": "amorphous insulators on GaN and silicon carbide", "design": {"channel": "4H-SiC", "host": "Ga", "guest": "Ge", "share": 0.4, "nitrogen": 0}, "what": "one periodic stack of amorphous Ga₀.₆Ge₀.₄O₁.₇ and 4H-SiC(0001), with two interfaces", "formula": "Ga24C120Ge16H24O80Si120", "method": "Quenched from the melt with the learned potential PET-MAD, and partly relaxed in r²SCAN with the channel's inner planes held. The barriers use this stack's line-up, HSE06 edges for the channel, and dielectric-dependent PBE0 edges for the vibrating glass. The channel is two mirrored halves, whose backs are capped with hydrogen and face each other across a gap.", "check_against_measurements": {"summary": "Barriers for holes were compared with 18 photoemission values from three groups, mostly of simple oxides on GaN. A change of insulator within one group's values was 0.63 eV off, against 1.03 eV for predicting no change, but among the metal oxides alone it was hardly better than predicting no change. Barriers for electrons failed the same check (1.6 eV off, no better than no change), and oxynitrides, the interface's own dipole and the other properties are unchecked.", "properties": {"barrier for holes": {"bar": "missed, with an error in a change of 0.63 eV, where 0.5 was allowed and predicting no change gives 1.03", "least_change_taken_as_resolved": "0.65 eV"}}, "failed": {"barrier for electrons": "an error in a change of 1.63 eV, against a bar of 0.50 and 1.60 for predicting no change"}}, "known_limit": "Against 12 measured cases on GaN and SiC, ten of this method's conduction edges were within about 0.8 eV, as often high as low. MgO's was about 3 eV too low, and that of an oxide of Al and Ti 1.5 eV too high. So a change in the barrier for electrons between insulators was no better than predicting none.", "caveats": ["By our own rule, a cell is partly crystallised if its cations' strongest Bragg peak is over half a perfect crystal's. Glassy ones have 0.15 to 0.4 of it, and some lie between.", "The hybrid's gaps of these glasses can miss those of real films by about 2 eV either way. Silica's is 9.9 eV against a measured 8.9 (Afanas'ev and Stesmans, 2000), and MgO's barriers on GaN are 2.3 eV for holes and 0.1 for electrons, against a measured 1.2 and 2.8 (Supardan and colleagues, 2019)."], "quench_ps": 13.8, "partly_crystallised": false, "strongest_bragg_peak_of_the_cations": 0.202, "barriers_ev": {"electrons": -0.412, "holes": 2.954}, "r2scan_gap_at_one_k_point_ev": 1.655, "largest_force_left_ev_angstrom": 0.068, "structure_from_learned_potential": {"lattice_angstrom": [[9.228, 5.328, 0.0], [-9.228, 5.328, 0.0], [0.0, 0.0, 45.024]], "sites_fractional": [["Si", 0.0001, 0.5001, 0.6091], ["Si", 0.1632, 0.8345, 0.6099], ["Si", 0.9983, 0.9981, 0.61], ["Si", 0.1651, 0.3323, 0.6094], ["Si", 0.3379, 0.6683, 0.6112], ["Si", 0.3367, 0.1654, 0.609], ["Si", 0.4983, 0.5, 0.6091], ["Si", 0.6655, 0.8366, 0.6085], ["Si", 0.4958, 0.9963, 0.6061], ["Si", 0.6703, 0.341, 0.6094], ["Si", 0.8331, 0.6682, 0.6072], ["Si", 0.8293, 0.1663, 0.6097], ["C", 0.1689, 0.6676, 0.5967], ["C", 0.3305, 0.9984, 0.5942], ["C", 0.1678, 0.1658, 0.596], ["C", 0.3319, 0.4997, 0.5954], ["C", 0.4992, 0.8317, 0.5935], ["C", 0.5012, 0.3348, 0.5952], ["C", 0.6654, 0.6679, 0.5952], ["C", 0.8335, 0.0026, 0.5953], ["C", 0.6653, 0.1695, 0.5953], ["C", 0.8353, 0.5025, 0.594], ["C", 0.9982, 0.8337, 0.5941], ["C", 0.9974, 0.3317, 0.5956], ["Si", 0.1674, 0.667, 0.5538], ["Si", 0.3322, 0.9995, 0.5527], ["Si", 0.1669, 0.1664, 0.5535], ["Si", 0.333, 0.5002, 0.5534], ["Si", 0.4994, 0.8323, 0.5525], ["Si", 0.5002, 0.3336, 0.5531], ["Si", 0.6663, 0.6671, 0.553], ["Si", 0.8335, 0.0007, 0.5532], ["Si", 0.6668, 0.1676, 0.553], ["Si", 0.8338, 0.5004, 0.5525], ["Si", 0.9998, 0.8335, 0.5528], ["Si", 0.9993, 0.3328, 0.5533], ["C", 0.1667, 0.5, 0.5389], ["C", 0.3333, 0.8333, 0.5389], ["C", 0.1667, 1.0, 0.5389], ["C", 0.3333, 0.3333, 0.5389], ["C", 0.5, 0.6667, 0.5389], ["C", 0.5, 0.1667, 0.5389], ["C", 0.6667, 0.5, 0.5389], ["C", 0.8333, 0.8333, 0.5389], ["C", 0.6667, 1.0, 0.5389], ["C", 0.8333, 0.3333, 0.5389], ["C", 0.0, 0.6667, 0.5389], ["C", 0.0, 0.1667, 0.5389], ["Si", 0.1667, 0.5, 0.4968], ["Si", 0.3333, 0.8333, 0.4968], ["Si", 0.1667, 1.0, 0.4968], ["Si", 0.3333, 0.3333, 0.4968], ["Si", 0.5, 0.6667, 0.4968], ["Si", 0.5, 0.1667, 0.4968], ["Si", 0.6667, 0.5, 0.4968], ["Si", 0.8333, 0.8333, 0.4968], ["Si", 0.6667, 1.0, 0.4968], ["Si", 0.8333, 0.3333, 0.4968], ["Si", 0.0, 0.6667, 0.4968], ["Si", 0.0, 0.1667, 0.4968], ["C", 0.1667, 0.6667, 0.4828], ["C", 0.3333, 0.0, 0.4828], ["C", 0.1667, 0.1667, 0.4828], ["C", 0.3333, 0.5, 0.4828], ["C", 0.5, 0.8333, 0.4828], ["C", 0.5, 0.3333, 0.4828], ["C", 0.6667, 0.6667, 0.4828], ["C", 0.8333, 0.0, 0.4828], ["C", 0.6667, 0.1667, 0.4828], ["C", 0.8333, 0.5, 0.4828], ["C", 0.0, 0.8333, 0.4828], ["C", 0.0, 0.3333, 0.4828], ["Si", 0.1667, 0.6667, 0.4409], ["Si", 0.3333, 0.0, 0.4409], ["Si", 0.1667, 0.1667, 0.4409], ["Si", 0.3333, 0.5, 0.4409], ["Si", 0.5, 0.8333, 0.4409], ["Si", 0.5, 0.3333, 0.4409], ["Si", 0.6667, 0.6667, 0.4409], ["Si", 0.8333, 0.0, 0.4409], ["Si", 0.6667, 0.1667, 0.4409], ["Si", 0.8333, 0.5, 0.4409], ["Si", 0.0, 0.8333, 0.4409], ["Si", 0.0, 0.3333, 0.4409], ["C", 1.0, 0.5, 0.427], ["C", 0.1667, 0.8333, 0.427], ["C", 0.0, 0.0, 0.427], ["C", 0.1667, 0.3333, 0.427], ["C", 0.3333, 0.6667, 0.427], ["C", 0.3333, 0.1667, 0.427], ["C", 0.5, 0.5, 0.427], ["C", 0.6667, 0.8333, 0.427], ["C", 0.5, 1.0, 0.427], ["C", 0.6667, 0.3333, 0.427], ["C", 0.8333, 0.6667, 0.427], ["C", 0.8333, 0.1667, 0.427], ["Si", 1.0, 0.5, 0.385], ["Si", 0.1667, 0.8333, 0.385], ["Si", 0.0, 0.0, 0.385], ["Si", 0.1667, 0.3333, 0.385], ["Si", 0.3333, 0.6667, 0.385], ["Si", 0.3333, 0.1667, 0.385], ["Si", 0.5, 0.5, 0.385], ["Si", 0.6667, 0.8333, 0.385], ["Si", 0.5, 1.0, 0.385], ["Si", 0.6667, 0.3333, 0.385], ["Si", 0.8333, 0.6667, 0.385], ["Si", 0.8333, 0.1667, 0.385], ["C", 0.1667, 0.6667, 0.371], ["C", 0.3333, 0.0, 0.371], ["C", 0.1667, 0.1667, 0.371], ["C", 0.3333, 0.5, 0.371], ["C", 0.5, 0.8333, 0.371], ["C", 0.5, 0.3333, 0.371], ["C", 0.6667, 0.6667, 0.371], ["C", 0.8333, 0.0, 0.371], ["C", 0.6667, 0.1667, 0.371], ["C", 0.8333, 0.5, 0.371], ["C", 0.0, 0.8333, 0.371], ["C", 0.0, 0.3333, 0.371], ["H", 0.1667, 0.6667, 0.3472], ["H", 0.3333, 0.0, 0.3472], ["H", 0.1667, 0.1667, 0.3472], ["H", 0.3333, 0.5, 0.3472], ["H", 0.5, 0.8333, 0.3472], ["H", 0.5, 0.3333, 0.3472], ["H", 0.6667, 0.6667, 0.3472], ["H", 0.8333, 0.0, 0.3472], ["H", 0.6667, 0.1667, 0.3472], ["H", 0.8333, 0.5, 0.3472], ["H", 0.0, 0.8333, 0.3472], ["H", 0.0, 0.3333, 0.3472], ["Si", 0.0079, 0.5041, 1.0], ["Si", 0.1739, 0.8365, 0.999], ["Si", 0.0043, 0.0089, 0.9993], ["Si", 0.1715, 0.3396, 0.001], ["Si", 0.3388, 0.674, 0.0], ["Si", 0.3354, 0.1685, 1.0], ["Si", 0.5048, 0.5051, 0.0002], ["Si", 0.6725, 0.8383, 0.0011], ["Si", 0.5031, 0.0027, 0.0011], ["Si", 0.6703, 0.3422, 0.9993], ["Si", 0.8369, 0.6708, 0.0002], ["Si", 0.834, 0.1744, 0.0006], ["C", 0.1709, 0.6708, 0.0142], ["C", 0.3363, 0.0032, 0.014], ["C", 0.1713, 0.1717, 0.0141], ["C", 0.3385, 0.5065, 0.0137], ["C", 0.5047, 0.8375, 0.0148], ["C", 0.502, 0.3364, 0.0137], ["C", 0.6708, 0.6704, 0.0147], ["C", 0.8377, 0.007, 0.014], ["C", 0.6673, 0.1731, 0.0138], ["C", 0.8392, 0.5041, 0.0136], ["C", 0.0054, 0.8393, 0.0122], ["C", 0.0035, 0.337, 0.0144], ["Si", 0.1672, 0.6674, 0.0559], ["Si", 0.3335, 0.0003, 0.0559], ["Si", 0.1674, 0.1673, 0.0559], ["Si", 0.3345, 0.5014, 0.0558], ["Si", 0.5005, 0.8337, 0.0562], ["Si", 0.5003, 0.3336, 0.0557], ["Si", 0.6672, 0.6671, 0.0561], ["Si", 0.8343, 0.0013, 0.0559], ["Si", 0.6666, 0.1681, 0.0559], ["Si", 0.8343, 0.5005, 0.0557], ["Si", 0.001, 0.8344, 0.0552], ["Si", 0.0005, 0.3339, 0.0561], ["C", 0.1667, 0.5, 0.0698], ["C", 0.3333, 0.8333, 0.0698], ["C", 0.1667, 1.0, 0.0698], ["C", 0.3333, 0.3333, 0.0698], ["C", 0.5, 0.6667, 0.0698], ["C", 0.5, 0.1667, 0.0698], ["C", 0.6667, 0.5, 0.0698], ["C", 0.8333, 0.8333, 0.0698], ["C", 0.6667, 1.0, 0.0698], ["C", 0.8333, 0.3333, 0.0698], ["C", 0.0, 0.6667, 0.0698], ["C", 0.0, 0.1667, 0.0698], ["Si", 0.1667, 0.5, 0.1118], ["Si", 0.3333, 0.8333, 0.1118], ["Si", 0.1667, 1.0, 0.1118], ["Si", 0.3333, 0.3333, 0.1118], ["Si", 0.5, 0.6667, 0.1118], ["Si", 0.5, 0.1667, 0.1118], ["Si", 0.6667, 0.5, 0.1118], ["Si", 0.8333, 0.8333, 0.1118], ["Si", 0.6667, 1.0, 0.1118], ["Si", 0.8333, 0.3333, 0.1118], ["Si", 0.0, 0.6667, 0.1118], ["Si", 0.0, 0.1667, 0.1118], ["C", 0.1667, 0.6667, 0.1259], ["C", 0.3333, 0.0, 0.1259], ["C", 0.1667, 0.1667, 0.1259], ["C", 0.3333, 0.5, 0.1259], ["C", 0.5, 0.8333, 0.1259], ["C", 0.5, 0.3333, 0.1259], ["C", 0.6667, 0.6667, 0.1259], ["C", 0.8333, 0.0, 0.1259], ["C", 0.6667, 0.1667, 0.1259], ["C", 0.8333, 0.5, 0.1259], ["C", 0.0, 0.8333, 0.1259], ["C", 0.0, 0.3333, 0.1259], ["Si", 0.1667, 0.6667, 0.1678], ["Si", 0.3333, 0.0, 0.1678], ["Si", 0.1667, 0.1667, 0.1678], ["Si", 0.3333, 0.5, 0.1678], ["Si", 0.5, 0.8333, 0.1678], ["Si", 0.5, 0.3333, 0.1678], ["Si", 0.6667, 0.6667, 0.1678], ["Si", 0.8333, 0.0, 0.1678], ["Si", 0.6667, 0.1667, 0.1678], ["Si", 0.8333, 0.5, 0.1678], ["Si", 0.0, 0.8333, 0.1678], ["Si", 0.0, 0.3333, 0.1678], ["C", 1.0, 0.5, 0.1816], ["C", 0.1667, 0.8333, 0.1816], ["C", 0.0, 0.0, 0.1816], ["C", 0.1667, 0.3333, 0.1816], ["C", 0.3333, 0.6667, 0.1816], ["C", 0.3333, 0.1667, 0.1816], ["C", 0.5, 0.5, 0.1816], ["C", 0.6667, 0.8333, 0.1816], ["C", 0.5, 1.0, 0.1816], ["C", 0.6667, 0.3333, 0.1816], ["C", 0.8333, 0.6667, 0.1816], ["C", 0.8333, 0.1667, 0.1816], ["Si", 1.0, 0.5, 0.2237], ["Si", 0.1667, 0.8333, 0.2237], ["Si", 0.0, 0.0, 0.2237], ["Si", 0.1667, 0.3333, 0.2237], ["Si", 0.3333, 0.6667, 0.2237], ["Si", 0.3333, 0.1667, 0.2237], ["Si", 0.5, 0.5, 0.2237], ["Si", 0.6667, 0.8333, 0.2237], ["Si", 0.5, 1.0, 0.2237], ["Si", 0.6667, 0.3333, 0.2237], ["Si", 0.8333, 0.6667, 0.2237], ["Si", 0.8333, 0.1667, 0.2237], ["C", 0.1667, 0.6667, 0.2377], ["C", 0.3333, 0.0, 0.2377], ["C", 0.1667, 0.1667, 0.2377], ["C", 0.3333, 0.5, 0.2377], ["C", 0.5, 0.8333, 0.2377], ["C", 0.5, 0.3333, 0.2377], ["C", 0.6667, 0.6667, 0.2377], ["C", 0.8333, 0.0, 0.2377], ["C", 0.6667, 0.1667, 0.2377], ["C", 0.8333, 0.5, 0.2377], ["C", 0.0, 0.8333, 0.2377], ["C", 0.0, 0.3333, 0.2377], ["H", 0.1667, 0.6667, 0.2615], ["H", 0.3333, 0.0, 0.2615], ["H", 0.1667, 0.1667, 0.2615], ["H", 0.3333, 0.5, 0.2615], ["H", 0.5, 0.8333, 0.2615], ["H", 0.5, 0.3333, 0.2615], ["H", 0.6667, 0.6667, 0.2615], ["H", 0.8333, 0.0, 0.2615], ["H", 0.6667, 0.1667, 0.2615], ["H", 0.8333, 0.5, 0.2615], ["H", 0.0, 0.8333, 0.2615], ["H", 0.0, 0.3333, 0.2615], ["O", 0.1767, 0.3466, 0.9648], ["Ga", 0.3725, 0.0284, 0.9364], ["O", 0.9422, 0.4523, 0.7514], ["O", 0.9744, 0.665, 0.6885], ["O", 0.5006, 0.5086, 0.645], ["O", 0.1362, 0.7174, 0.7419], ["O", 0.5646, 0.1331, 0.6859], ["O", 0.6773, 0.8463, 0.9652], ["O", 0.1844, 0.455, 0.7503], ["O", 0.5488, 0.1606, 0.918], ["O", 0.7475, 0.1787, 0.7274], ["O", 0.2178, 0.0115, 0.9112], ["Ge", 0.7153, 0.1865, 0.9302], ["Ga", 0.5281, 0.8435, 0.9427], ["Ge", 0.2664, 0.154, 0.8818], ["O", 0.1418, 0.0295, 0.753], ["O", 0.3248, 0.293, 0.9078], ["O", 0.6737, 0.3631, 0.9624], ["Ga", 0.9401, 0.6025, 0.7274], ["Ga", 0.0407, 0.8414, 0.9031], ["O", 0.61, 0.9187, 0.6934], ["Ga", 0.5043, 0.4578, 0.6825], ["O", 0.6896, 0.3707, 0.6459], ["Ge", 0.3639, 0.6938, 0.8222], ["O", 0.5029, 0.9969, 0.9645], ["O", 0.0301, 0.2085, 0.9217], ["Ga", 0.0538, 0.0485, 0.7203], ["Ge", 0.4855, 0.5239, 0.7904], ["Ga", 0.1259, 0.5743, 0.7684], ["O", 0.1243, 0.1647, 0.808], ["Ge", 0.361, 0.1177, 0.6814], ["O", 0.1791, 0.5309, 0.9178], ["Ga", 0.307, 0.8273, 0.7215], ["O", 0.2565, 0.7501, 0.849], ["O", 0.5676, 0.9936, 0.8634], ["O", 0.7564, 0.8309, 0.8592], ["O", 0.723, 0.8776, 0.748], ["O", 0.0361, 0.5104, 0.9637], ["O", 0.3561, 0.6727, 0.6472], ["Ge", 0.5735, 0.2938, 0.7855], ["O", 0.9172, 0.1592, 0.7695], ["O", 0.3613, 0.1736, 0.6451], ["O", 0.8529, 0.0628, 0.8303], ["O", 0.4584, 0.9385, 0.7493], ["Ga", 0.6424, 0.9764, 0.7339], ["O", 0.4715, 0.7117, 0.8538], ["O", 0.0211, 0.206, 0.7116], ["O", 0.4852, 0.2946, 0.6991], ["O", 0.8388, 0.6645, 0.6446], ["O", 0.741, 0.318, 0.8521], ["Ga", 0.7523, 0.7581, 0.7246], ["Ga", 0.5639, 0.1606, 0.8515], ["O", 0.1981, 0.8372, 0.9628], ["Ga", 0.8634, 0.4182, 0.8231], ["O", 0.0402, 0.8335, 0.8601], ["O", 0.8303, 0.6648, 0.7496], ["Ga", 0.6558, 0.9117, 0.8392], ["Ga", 0.8244, 0.6614, 0.7918], ["O", 0.3249, 0.4293, 0.6986], ["O", 0.7815, 0.4348, 0.702], ["O", 0.8083, 0.1591, 0.6471], ["Ge", 0.6419, 0.2641, 0.7144], ["Ge", 0.8528, 0.5151, 0.6637], ["O", 0.6779, 0.5625, 0.9087], ["Ga", 0.9465, 0.2841, 0.7395], ["O", 0.0447, 0.6864, 0.916], ["Ga", 0.513, 0.7318, 0.672], ["O", 0.99, 0.9848, 0.6457], ["Ga", 0.9988, 0.8376, 0.6666], ["Ga", 0.1574, 0.275, 0.6809], ["O", 0.9855, 0.4921, 0.6455], ["Ga", 0.8798, 0.0195, 0.9335], ["Ge", 0.1102, 0.0107, 0.7901], ["O", 0.3228, 0.1549, 0.9632], ["O", 0.8246, 0.6617, 0.9641], ["Ge", 0.6719, 0.5197, 0.9455], ["O", 0.2543, 0.7163, 0.7937], ["O", 0.3723, 0.698, 0.7111], ["O", 0.0081, 0.3777, 0.8129], ["O", 0.4859, 0.5614, 0.7519], ["O", 0.8312, 0.197, 0.9647], ["O", 0.5318, 0.1333, 0.8057], ["O", 0.5168, 0.5055, 0.964], ["Ga", 0.4351, 0.814, 0.8825], ["O", 0.0944, 0.1024, 0.8682], ["O", 0.3545, 0.8412, 0.9176], ["Ge", 0.642, 0.0407, 0.664], ["O", 0.6601, 0.851, 0.6446], ["O", 0.8665, 0.3408, 0.9165], ["O", 0.488, 0.9826, 0.6422], ["O", 0.6545, 0.6453, 0.8047], ["O", 0.4452, 0.343, 0.7949], ["O", 0.9473, 0.8696, 0.806], ["Ge", 0.3428, 0.5392, 0.7292], ["Ge", 0.0331, 0.3742, 0.9328], ["O", 0.7453, 0.4381, 0.7945], ["O", 0.3476, 0.6946, 0.9637], ["O", 0.39, 0.1468, 0.8584], ["O", 0.8841, 0.8706, 0.912], ["O", 0.9728, 0.6305, 0.8149], ["O", 0.283, 0.951, 0.6989], ["O", 0.6068, 0.6481, 0.6963], ["O", 0.0125, 0.0323, 0.9633], ["O", 0.1988, 0.1309, 0.6912], ["O", 0.3423, 0.5299, 0.8078], ["Ga", 0.6958, 0.7364, 0.8961], ["O", 0.7113, 0.0209, 0.922], ["Ge", 0.9761, 0.2003, 0.8055], ["Ge", 0.1845, 0.6846, 0.9364], ["Ga", 0.2048, 0.2199, 0.9399], ["O", 0.9241, 0.8766, 0.7031], ["O", 0.5388, 0.7512, 0.9087], ["O", 0.1533, 0.8462, 0.6453], ["Ge", 0.125, 0.7836, 0.8322], ["Ga", 0.4128, 0.9432, 0.7889], ["O", 0.5179, 0.8639, 0.8075], ["Ga", 0.9484, 0.9533, 0.8469], ["O", 0.1534, 0.3337, 0.645], ["O", 0.5577, 0.2514, 0.7485], ["O", 0.2247, 0.9392, 0.8058]]}, "structure_after_r2scan": {"lattice_angstrom": [[9.228, 5.328, 0.0], [-9.228, 5.328, 0.0], [0.0, 0.0, 45.024]], "sites_fractional": [["Si", 0.9983, 0.4971, 0.6087], ["Si", 0.1622, 0.833, 0.6096], ["Si", 0.9972, 0.9967, 0.6096], ["Si", 0.1633, 0.3288, 0.6094], ["Si", 0.3358, 0.6659, 0.6106], ["Si", 0.3355, 0.1633, 0.609], ["Si", 0.4962, 0.4987, 0.6086], ["Si", 0.6642, 0.8344, 0.6075], ["Si", 0.4938, 0.9938, 0.6057], ["Si", 0.6676, 0.3389, 0.6091], ["Si", 0.8323, 0.6661, 0.6068], ["Si", 0.8272, 0.1629, 0.6096], ["C", 0.1669, 0.6658, 0.5967], ["C", 0.3292, 0.997, 0.5942], ["C", 0.1669, 0.1637, 0.5959], ["C", 0.3296, 0.4971, 0.5953], ["C", 0.4979, 0.8299, 0.5931], ["C", 0.4991, 0.3334, 0.5953], ["C", 0.6643, 0.6659, 0.5951], ["C", 0.8326, 0.0005, 0.595], ["C", 0.6636, 0.1678, 0.5953], ["C", 0.8336, 0.5001, 0.5939], ["C", 0.997, 0.8322, 0.594], ["C", 0.9963, 0.3294, 0.5957], ["Si", 0.1671, 0.6667, 0.5537], ["Si", 0.3319, 0.9992, 0.5526], ["Si", 0.1669, 0.166, 0.5534], ["Si", 0.3324, 0.4995, 0.5532], ["Si", 0.4992, 0.8319, 0.5522], ["Si", 0.4997, 0.3333, 0.553], ["Si", 0.6661, 0.6668, 0.5528], ["Si", 0.8334, 0.0003, 0.553], ["Si", 0.6666, 0.1675, 0.553], ["Si", 0.8335, 0.4999, 0.5525], ["Si", 0.9996, 0.8333, 0.5527], ["Si", 0.9991, 0.3322, 0.5532], ["C", 0.1667, 0.5, 0.5389], ["C", 0.3333, 0.8333, 0.5389], ["C", 0.1667, 1.0, 0.5389], ["C", 0.3333, 0.3333, 0.5389], ["C", 0.5, 0.6667, 0.5389], ["C", 0.5, 0.1667, 0.5389], ["C", 0.6667, 0.5, 0.5389], ["C", 0.8333, 0.8333, 0.5389], ["C", 0.6667, 1.0, 0.5389], ["C", 0.8333, 0.3333, 0.5389], ["C", 0.0, 0.6667, 0.5389], ["C", 0.0, 0.1667, 0.5389], ["Si", 0.1667, 0.5, 0.4968], ["Si", 0.3333, 0.8333, 0.4968], ["Si", 0.1667, 1.0, 0.4968], ["Si", 0.3333, 0.3333, 0.4968], ["Si", 0.5, 0.6667, 0.4968], ["Si", 0.5, 0.1667, 0.4968], ["Si", 0.6667, 0.5, 0.4968], ["Si", 0.8333, 0.8333, 0.4968], ["Si", 0.6667, 1.0, 0.4968], ["Si", 0.8333, 0.3333, 0.4968], ["Si", 0.0, 0.6667, 0.4968], ["Si", 0.0, 0.1667, 0.4968], ["C", 0.1667, 0.6667, 0.4828], ["C", 0.3333, 0.0, 0.4828], ["C", 0.1667, 0.1667, 0.4828], ["C", 0.3333, 0.5, 0.4828], ["C", 0.5, 0.8333, 0.4828], ["C", 0.5, 0.3333, 0.4828], ["C", 0.6667, 0.6667, 0.4828], ["C", 0.8333, 0.0, 0.4828], ["C", 0.6667, 0.1667, 0.4828], ["C", 0.8333, 0.5, 0.4828], ["C", 0.0, 0.8333, 0.4828], ["C", 0.0, 0.3333, 0.4828], ["Si", 0.1667, 0.6667, 0.4409], ["Si", 0.3333, 0.0, 0.4409], ["Si", 0.1667, 0.1667, 0.4409], ["Si", 0.3333, 0.5, 0.4409], ["Si", 0.5, 0.8333, 0.4409], ["Si", 0.5, 0.3333, 0.4409], ["Si", 0.6667, 0.6667, 0.4409], ["Si", 0.8333, 0.0, 0.4409], ["Si", 0.6667, 0.1667, 0.4409], ["Si", 0.8333, 0.5, 0.4409], ["Si", 0.0, 0.8333, 0.4409], ["Si", 0.0, 0.3333, 0.4409], ["C", 1.0, 0.5, 0.427], ["C", 0.1667, 0.8333, 0.427], ["C", 0.0, 0.0, 0.427], ["C", 0.1667, 0.3333, 0.427], ["C", 0.3333, 0.6667, 0.427], ["C", 0.3333, 0.1667, 0.427], ["C", 0.5, 0.5, 0.427], ["C", 0.6667, 0.8333, 0.427], ["C", 0.5, 1.0, 0.427], ["C", 0.6667, 0.3333, 0.427], ["C", 0.8333, 0.6667, 0.427], ["C", 0.8333, 0.1667, 0.427], ["Si", 1.0, 0.5, 0.385], ["Si", 0.1667, 0.8333, 0.385], ["Si", 0.0, 0.0, 0.385], ["Si", 0.1667, 0.3333, 0.385], ["Si", 0.3333, 0.6667, 0.385], ["Si", 0.3333, 0.1667, 0.385], ["Si", 0.5, 0.5, 0.385], ["Si", 0.6667, 0.8333, 0.385], ["Si", 0.5, 1.0, 0.385], ["Si", 0.6667, 0.3333, 0.385], ["Si", 0.8333, 0.6667, 0.385], ["Si", 0.8333, 0.1667, 0.385], ["C", 0.1667, 0.6667, 0.371], ["C", 0.3333, 0.0, 0.371], ["C", 0.1667, 0.1667, 0.371], ["C", 0.3333, 0.5, 0.371], ["C", 0.5, 0.8333, 0.371], ["C", 0.5, 0.3333, 0.371], ["C", 0.6667, 0.6667, 0.371], ["C", 0.8333, 0.0, 0.371], ["C", 0.6667, 0.1667, 0.371], ["C", 0.8333, 0.5, 0.371], ["C", 0.0, 0.8333, 0.371], ["C", 0.0, 0.3333, 0.371], ["H", 0.1667, 0.6667, 0.3472], ["H", 0.3333, 0.0, 0.3472], ["H", 0.1667, 0.1667, 0.3472], ["H", 0.3333, 0.5, 0.3472], ["H", 0.5, 0.8333, 0.3472], ["H", 0.5, 0.3333, 0.3472], ["H", 0.6667, 0.6667, 0.3472], ["H", 0.8333, 0.0, 0.3472], ["H", 0.6667, 0.1667, 0.3472], ["H", 0.8333, 0.5, 0.3472], ["H", 0.0, 0.8333, 0.3472], ["H", 0.0, 0.3333, 0.3472], ["Si", 0.0047, 0.5001, 0.0003], ["Si", 0.1711, 0.8327, 0.999], ["Si", 0.002, 0.0041, 0.9993], ["Si", 0.1676, 0.3347, 0.0005], ["Si", 0.3355, 0.6688, 0.0002], ["Si", 0.3323, 0.1641, 0.9996], ["Si", 0.5019, 0.5007, 0.0001], ["Si", 0.6707, 0.8351, 0.0009], ["Si", 0.5003, 0.9985, 0.0009], ["Si", 0.6673, 0.3362, 0.9997], ["Si", 0.8338, 0.6661, 0.0], ["Si", 0.8316, 0.1698, 0.0005], ["C", 0.1683, 0.6673, 0.0142], ["C", 0.3343, 0.9997, 0.0138], ["C", 0.1687, 0.168, 0.0138], ["C", 0.3352, 0.5016, 0.0133], ["C", 0.5026, 0.8336, 0.0144], ["C", 0.4993, 0.3323, 0.0135], ["C", 0.6684, 0.6674, 0.0144], ["C", 0.8358, 0.0033, 0.0138], ["C", 0.665, 0.1683, 0.0137], ["C", 0.8362, 0.5002, 0.0136], ["C", 0.0026, 0.835, 0.012], ["C", 0.0006, 0.3331, 0.0143], ["Si", 0.1668, 0.6668, 0.0559], ["Si", 0.3333, 0.9999, 0.0558], ["Si", 0.167, 0.1668, 0.0558], ["Si", 0.3339, 0.5004, 0.0557], ["Si", 0.5003, 0.833, 0.0561], ["Si", 0.4996, 0.3327, 0.0557], ["Si", 0.6668, 0.6667, 0.056], ["Si", 0.834, 0.0007, 0.0558], ["Si", 0.6661, 0.1672, 0.0559], ["Si", 0.8338, 0.4998, 0.0557], ["Si", 0.0005, 0.8335, 0.0552], ["Si", 1.0, 0.3331, 0.056], ["C", 0.1667, 0.5, 0.0698], ["C", 0.3333, 0.8333, 0.0698], ["C", 0.1667, 1.0, 0.0698], ["C", 0.3333, 0.3333, 0.0698], ["C", 0.5, 0.6667, 0.0698], ["C", 0.5, 0.1667, 0.0698], ["C", 0.6667, 0.5, 0.0698], ["C", 0.8333, 0.8333, 0.0698], ["C", 0.6667, 1.0, 0.0698], ["C", 0.8333, 0.3333, 0.0698], ["C", 0.0, 0.6667, 0.0698], ["C", 0.0, 0.1667, 0.0698], ["Si", 0.1667, 0.5, 0.1118], ["Si", 0.3333, 0.8333, 0.1118], ["Si", 0.1667, 1.0, 0.1118], ["Si", 0.3333, 0.3333, 0.1118], ["Si", 0.5, 0.6667, 0.1118], ["Si", 0.5, 0.1667, 0.1118], ["Si", 0.6667, 0.5, 0.1118], ["Si", 0.8333, 0.8333, 0.1118], ["Si", 0.6667, 1.0, 0.1118], ["Si", 0.8333, 0.3333, 0.1118], ["Si", 0.0, 0.6667, 0.1118], ["Si", 0.0, 0.1667, 0.1118], ["C", 0.1667, 0.6667, 0.1259], ["C", 0.3333, 0.0, 0.1259], ["C", 0.1667, 0.1667, 0.1259], ["C", 0.3333, 0.5, 0.1259], ["C", 0.5, 0.8333, 0.1259], ["C", 0.5, 0.3333, 0.1259], ["C", 0.6667, 0.6667, 0.1259], ["C", 0.8333, 0.0, 0.1259], ["C", 0.6667, 0.1667, 0.1259], ["C", 0.8333, 0.5, 0.1259], ["C", 0.0, 0.8333, 0.1259], ["C", 0.0, 0.3333, 0.1259], ["Si", 0.1667, 0.6667, 0.1678], ["Si", 0.3333, 0.0, 0.1678], ["Si", 0.1667, 0.1667, 0.1678], ["Si", 0.3333, 0.5, 0.1678], ["Si", 0.5, 0.8333, 0.1678], ["Si", 0.5, 0.3333, 0.1678], ["Si", 0.6667, 0.6667, 0.1678], ["Si", 0.8333, 0.0, 0.1678], ["Si", 0.6667, 0.1667, 0.1678], ["Si", 0.8333, 0.5, 0.1678], ["Si", 0.0, 0.8333, 0.1678], ["Si", 0.0, 0.3333, 0.1678], ["C", 1.0, 0.5, 0.1816], ["C", 0.1667, 0.8333, 0.1816], ["C", 0.0, 0.0, 0.1816], ["C", 0.1667, 0.3333, 0.1816], ["C", 0.3333, 0.6667, 0.1816], ["C", 0.3333, 0.1667, 0.1816], ["C", 0.5, 0.5, 0.1816], ["C", 0.6667, 0.8333, 0.1816], ["C", 0.5, 1.0, 0.1816], ["C", 0.6667, 0.3333, 0.1816], ["C", 0.8333, 0.6667, 0.1816], ["C", 0.8333, 0.1667, 0.1816], ["Si", 1.0, 0.5, 0.2237], ["Si", 0.1667, 0.8333, 0.2237], ["Si", 0.0, 0.0, 0.2237], ["Si", 0.1667, 0.3333, 0.2237], ["Si", 0.3333, 0.6667, 0.2237], ["Si", 0.3333, 0.1667, 0.2237], ["Si", 0.5, 0.5, 0.2237], ["Si", 0.6667, 0.8333, 0.2237], ["Si", 0.5, 1.0, 0.2237], ["Si", 0.6667, 0.3333, 0.2237], ["Si", 0.8333, 0.6667, 0.2237], ["Si", 0.8333, 0.1667, 0.2237], ["C", 0.1667, 0.6667, 0.2377], ["C", 0.3333, 0.0, 0.2377], ["C", 0.1667, 0.1667, 0.2377], ["C", 0.3333, 0.5, 0.2377], ["C", 0.5, 0.8333, 0.2377], ["C", 0.5, 0.3333, 0.2377], ["C", 0.6667, 0.6667, 0.2377], ["C", 0.8333, 0.0, 0.2377], ["C", 0.6667, 0.1667, 0.2377], ["C", 0.8333, 0.5, 0.2377], ["C", 0.0, 0.8333, 0.2377], ["C", 0.0, 0.3333, 0.2377], ["H", 0.1667, 0.6667, 0.2615], ["H", 0.3333, 0.0, 0.2615], ["H", 0.1667, 0.1667, 0.2615], ["H", 0.3333, 0.5, 0.2615], ["H", 0.5, 0.8333, 0.2615], ["H", 0.5, 0.3333, 0.2615], ["H", 0.6667, 0.6667, 0.2615], ["H", 0.8333, 0.0, 0.2615], ["H", 0.6667, 0.1667, 0.2615], ["H", 0.8333, 0.5, 0.2615], ["H", 0.0, 0.8333, 0.2615], ["H", 0.0, 0.3333, 0.2615], ["O", 0.1643, 0.3336, 0.964], ["Ga", 0.3554, 0.0106, 0.9371], ["O", 0.9405, 0.4315, 0.751], ["O", 0.9675, 0.6541, 0.6885], ["O", 0.4979, 0.5109, 0.6451], ["O", 0.1386, 0.6926, 0.7383], ["O", 0.5683, 0.1187, 0.684], ["O", 0.6769, 0.8456, 0.9645], ["O", 0.1757, 0.4252, 0.7479], ["O", 0.5308, 0.1416, 0.9167], ["O", 0.7507, 0.1583, 0.7251], ["O", 0.1993, 0.9856, 0.9111], ["Ge", 0.6983, 0.1724, 0.9306], ["Ga", 0.5187, 0.8336, 0.9426], ["Ge", 0.2411, 0.124, 0.8818], ["O", 0.1221, 0.9892, 0.7546], ["O", 0.2969, 0.2657, 0.9068], ["O", 0.6678, 0.3492, 0.9624], ["Ga", 0.9366, 0.5806, 0.7267], ["Ga", 0.0189, 0.8167, 0.9052], ["O", 0.596, 0.8932, 0.6929], ["Ga", 0.5028, 0.4318, 0.6801], ["O", 0.6821, 0.3728, 0.6459], ["Ge", 0.341, 0.6541, 0.823], ["O", 0.4981, 0.9905, 0.964], ["O", 0.0098, 0.1883, 0.9214], ["Ga", 0.0516, 0.0252, 0.7213], ["Ge", 0.4651, 0.4844, 0.7897], ["Ga", 0.1281, 0.5545, 0.765], ["O", 0.1038, 0.1321, 0.8077], ["Ge", 0.3652, 0.0962, 0.6804], ["O", 0.1642, 0.5121, 0.9176], ["Ga", 0.3133, 0.8009, 0.7187], ["O", 0.2262, 0.7069, 0.848], ["O", 0.5363, 0.9526, 0.8633], ["O", 0.7294, 0.7947, 0.8598], ["O", 0.7207, 0.8536, 0.7471], ["O", 0.0305, 0.5026, 0.9638], ["O", 0.3545, 0.6688, 0.6465], ["Ge", 0.553, 0.2514, 0.7847], ["O", 0.9025, 0.1354, 0.7697], ["O", 0.3616, 0.1719, 0.6456], ["O", 0.8299, 0.0247, 0.8299], ["O", 0.4581, 0.904, 0.7482], ["Ga", 0.6458, 0.9567, 0.7326], ["O", 0.4354, 0.6635, 0.8557], ["O", 0.0211, 0.1814, 0.7114], ["O", 0.4854, 0.2741, 0.699], ["O", 0.8399, 0.6623, 0.6442], ["O", 0.7129, 0.2768, 0.8516], ["Ga", 0.7487, 0.7328, 0.7241], ["Ga", 0.5358, 0.1239, 0.8543], ["O", 0.1941, 0.8302, 0.9625], ["Ga", 0.8406, 0.3819, 0.8236], ["O", 0.0097, 0.7944, 0.862], ["O", 0.8259, 0.64, 0.7496], ["Ga", 0.6368, 0.8823, 0.8403], ["Ga", 0.8056, 0.6249, 0.7917], ["O", 0.3198, 0.3954, 0.6964], ["O", 0.7821, 0.4165, 0.7018], ["O", 0.802, 0.147, 0.6467], ["Ge", 0.6422, 0.2432, 0.7136], ["Ge", 0.8492, 0.5088, 0.6636], ["O", 0.6703, 0.5418, 0.9092], ["Ga", 0.9469, 0.2619, 0.7391], ["O", 0.031, 0.6656, 0.9171], ["Ga", 0.5086, 0.7034, 0.6706], ["O", 0.9906, 0.9851, 0.6457], ["Ga", 0.9961, 0.8326, 0.6661], ["Ga", 0.1483, 0.2364, 0.6785], ["O", 0.9791, 0.4834, 0.6451], ["Ga", 0.8586, 0.0003, 0.9351], ["Ge", 0.0872, 0.9737, 0.7917], ["O", 0.3144, 0.1445, 0.9627], ["O", 0.8196, 0.652, 0.9638], ["Ge", 0.667, 0.5061, 0.9463], ["O", 0.2495, 0.6906, 0.7918], ["O", 0.3656, 0.662, 0.7086], ["O", 0.9844, 0.3393, 0.8155], ["O", 0.474, 0.5282, 0.7513], ["O", 0.8248, 0.1845, 0.9642], ["O", 0.5054, 0.0892, 0.8048], ["O", 0.5136, 0.4988, 0.9637], ["Ga", 0.4089, 0.7733, 0.8836], ["O", 0.0702, 0.0674, 0.8671], ["O", 0.3394, 0.82, 0.9175], ["Ge", 0.6368, 0.0137, 0.6624], ["O", 0.6556, 0.8462, 0.6442], ["O", 0.8511, 0.3258, 0.9166], ["O", 0.4826, 0.9745, 0.6415], ["O", 0.6339, 0.6034, 0.8042], ["O", 0.4235, 0.3023, 0.7917], ["O", 0.9198, 0.8336, 0.8067], ["Ge", 0.3358, 0.5036, 0.7269], ["Ge", 0.0174, 0.3554, 0.933], ["O", 0.7248, 0.3968, 0.7938], ["O", 0.3408, 0.6847, 0.9636], ["O", 0.3645, 0.1173, 0.8579], ["O", 0.8653, 0.8521, 0.9127], ["O", 0.9476, 0.5948, 0.8158], ["O", 0.2928, 0.9302, 0.6978], ["O", 0.6058, 0.6219, 0.6956], ["O", 0.0068, 0.0221, 0.9627], ["O", 0.1942, 0.0977, 0.6912], ["O", 0.3227, 0.4938, 0.8068], ["Ga", 0.6785, 0.7114, 0.8975], ["O", 0.6938, 0.007, 0.9212], ["Ge", 0.9558, 0.1667, 0.8063], ["Ge", 0.1723, 0.6654, 0.9374], ["Ga", 0.1835, 0.1982, 0.9402], ["O", 0.9163, 0.8605, 0.7024], ["O", 0.5246, 0.7292, 0.91], ["O", 0.1528, 0.8465, 0.6452], ["Ge", 0.0963, 0.7484, 0.8338], ["Ga", 0.4098, 0.9025, 0.7875], ["O", 0.5038, 0.8208, 0.8087], ["Ga", 0.922, 0.9136, 0.8476], ["O", 0.1512, 0.3222, 0.6453], ["O", 0.5514, 0.2108, 0.7477], ["O", 0.1926, 0.8986, 0.8079]]}, "definitions": "The barrier for holes is the channel's valence edge less the insulator's, and that for electrons is the insulator's conduction edge less the channel's. By our own rule, the glass's valence edge passes over one filled level for every 20 anions, which in oxides usually puts it 0.2 to 0.7 eV under the highest, and with nitrogen can put it further. Its conduction edge passes over up to as many empty levels that are spread over fewer than ten atoms.", "run_times": ["r²SCAN and HSE06 on the channel's crystal (8 atoms): 8 s on 16 vCPUs (Intel Xeon).", "melt, quench and vibrations of the glass with PET-MAD, 6 runs (116 atoms): 2,116 to 2,447 s each on 4 vCPUs (AMD EPYC).", "r²SCAN relaxation of the glass in the DFT code, 6 runs (116 atoms): 174 to 456 s each on 16 vCPUs (AMD EPYC, Intel Xeon).", "levels of the glass in the DFT code, once with HSE06 and twice with dielectric-dependent PBE0, 6 runs (116 atoms): 401 to 1,393 s each on 16 vCPUs (AMD EPYC).", "melt and quench of the insulator on the channel with PET-MAD, 10 runs (288 atoms): 1,016 to 2,213 s each on 16 vCPUs (AMD EPYC).", "r²SCAN relaxation of the stack in the DFT code, 10 runs (384 atoms): 258 to 813 s each on 16 vCPUs (Intel Xeon)."]}